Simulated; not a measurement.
{"formula": "SrMn3P2", "space_group": "C2/m", "property": "altermagnetism and spin splitting", "method": {"name": "r²SCAN", "program": "dft", "known_error": "Its classing of a given order agreed with a second analysis for all 137 antiferromagnets in our tests, so it is as sure as the calculated order and structure."}, "notes": ["These values belong to the calculated collinear order, which may well not be the real one, and another order would have others.", "The remaining notes are on the crystal's structure and ground state.", "r²SCAN can give a metal moments that are too large, or that the real one lacks, and can choose the wrong order.", "r²SCAN's large moments on Mn made several metals' volumes over 5% too large in our tests."], "structure": {"cell": {"a": 15.38, "b": 3.851, "c": 8.391, "beta": 117.41}, "sites": [["Sr", "4i", 0.1367, 0, 0.0765], ["Mn", "4i", 0.0415, 0, 0.394], ["Mn", "4i", 0.3175, 0, 0.5443], ["Mn", "4i", 0.4057, 0, 0.3406], ["P", "4i", 0.2004, 0, 0.6629], ["P", "4i", 0.4821, 0, 0.7846]], "relaxed_in": "r²SCAN", "starting_structure": "a calculated one from the Alexandria database"}, "values": {"is_altermagnet": false, "largest_spin_moment_within_a_sphere_μB": 3.54}, "ground_state": {"method": "r²SCAN", "program": "dft", "energy_above_hull_meV_per_atom": 127, "magnetic_order": "antiferromagnetic"}, "notes_on_the_results": {"notes": ["In the calculated order, spins are opposed in all of the Mn1–Mn1 pairs at 2.62 Å and in all of the Mn2–Mn3 pairs at 2.63 Å. An element's sites are numbered as they come in the structure. The real crystal's pattern can be another.", "It isn't an altermagnet, since a translation takes one spin's atoms to the other's, which makes the two spins' bands the same at every k-point. None of the orders that were searched is one."]}}